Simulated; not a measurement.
{"formula": "K3UNb2O9", "space_group": "P-3m1", "property": "Bader charges", "method": {"name": "r²SCAN+U (U = 1 eV on uranium), with Bader's analysis of the density", "program": "our DFT code", "known_error": "In our tests on over 100 crystals, our DFT code's and VASP's mean charges of an element differed by 0.01 e in the median, and by about 0.3 e at most, in perchlorates, where our DFT code's match a calculation with all the electrons."}, "notes": ["A Bader charge is not an oxidation state: in a salt it's usually smaller, and in an alloy it also counts how the atoms share the space.", "Our own script averages the atoms' charges, and gives any maximum of the density on a bond between two like atoms of a non-metal or metalloid to those atoms.", "The values leave out spin–orbit coupling.", "The remaining notes are on the crystal's structure and ground state.", "The ground state's moments on uranium are the spins alone, without the orbital moments that spin–orbit coupling brings. The real moments on uranium, and their order, may be quite different, or they may vanish.", "In our tests on UO₂, CeO₂ and CeF₃, the gap in r²SCAN+U was about 1 to 3 eV too narrow (against the measured gaps in Chen and Kaltsoyannis, J. Phys. Chem. C 126, 11426, 2022; Lukens et al., Chemical Science, 2023; and Itoh et al., Journal of Luminescence, 2009).", "With spin–orbit coupling a gap in r²SCAN+U is usually too narrow, so it needn't be nearer the real one than the gap without.", "r²SCAN+U can choose the wrong magnetic order, or give one to a crystal that really has none."], "caution": "The crystal's structure or ground state is in some doubt; see the notes after the results.", "structure": {"cell": {"a": 5.793, "c": 7.115}, "sites": [["K", "1a", 0, 0, 0], ["K", "2d", "1/3", "2/3", 0.3308], ["U", "1b", 0, 0, 0.5], ["Nb", "2d", "1/3", "2/3", 0.8428], ["O", "3e", 0.5, 0, 0], ["O", "6i", 0.1735, 0.8265, 0.6775]], "relaxed_in": "r²SCAN+U (U = 1 eV on uranium)", "starting_structure": "a calculated one from the Alexandria database"}, "values": {"mean_charges_e": {"K": 0.84, "U": 2.84, "Nb": 2.89, "O": -1.24}, "mean_basin_volumes_Å3": {"K": 16.5, "U": 15.0, "Nb": 9.0, "O": 13.8}}, "ground_state": {"method": "r²SCAN+U", "program": "our DFT code", "energy_above_hull_meV_per_atom": 19, "magnetic_order": "ferromagnetic", "kind_of_order_is_decided_in_this_method": false}, "notes_on_the_results": {"notes": ["The remaining notes are on the crystal's structure and ground state.", "The magnetic order is undecided, since the lowest states are too close to rank with confidence."]}, "run_times": {"this_property": ["Our DFT code, r²SCAN+U single point with Bader charges (15 atoms, 288 k-points, spin-polarised): 32 s on 16 vCPUs (Intel Xeon)."]}}